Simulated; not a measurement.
{"formula": "Fr2YbF6", "space_group": "P-62m", "property": "band gap", "method": {"name": "HSE06, without phonons or spin–orbit coupling", "program": "dft", "known_error": "We have no test on such magnets, and in our tests on 44 magnetic insulators of 3d metals HSE06 missed the measured gap by 0.7 eV on average."}, "notes": ["Whether the gap is direct is judged in the zone of the magnetic cell, which is twice as large as the crystal's primitive cell and folds its bands.", "HSE06 with spin–orbit coupling isn't set up here for magnets.", "Spin–orbit coupling, which is left out, splits a partly filled f shell, and may change this gap markedly.", "The remaining notes are on the crystal's structure and ground state.", "Nearly all the compounds of Fr from which the hull is built are copies of like elements' compounds, so a missing competing phase is likelier than usual.", "r²SCAN binds trivalent Yb too weakly, by about 0.6 eV for each Yb atom beyond its usual error, and divalent YbCl₂ by 0.4, in our tests against measurement. It also puts Yb's filled 4f levels too high, which narrows the gap of a compound of divalent Yb or closes it.", "r²SCAN can give a metal moments that are too large, or that the real one lacks, and can choose the wrong order."], "caution": "The crystal's structure or ground state is in some doubt; see the notes after the results.", "structure": {"cell": {"a": 7.245, "c": 3.71}, "sites": [["Fr", "2c", "1/3", "2/3", 0], ["Yb", "1b", 0, 0, 0.5], ["F", "3f", 0.1993, 0, 0], ["F", "3g", 0.7025, 0, 0.5]], "relaxed_in": "r²SCAN", "starting_structure": "a guess, made by putting other elements into another crystal's structure, with its cell estimated from like compounds, by learned potentials and a fit to DFT's volumes"}, "values": {"band_gap_eV": 0.48, "gap_type": "indirect", "least_direct_gap_eV": 0.59, "band_gap_with_spin_orbit_eV": null}, "ground_state": {"method": "r²SCAN", "program": "dft", "energy_above_hull_meV_per_atom": 73, "band_gap_eV": 0.0, "band_gap_with_spin_orbit_eV": 0.0, "magnetic_order": "antiferromagnetic", "kind_of_order_is_decided_in_this_method": false}, "notes_on_the_results": {"notes": ["The remaining notes are on the crystal's structure and ground state.", "The magnetic order is undecided, since the lowest states are too close to rank with confidence.", "A distortion to a lower symmetry strains the crystal by up to 0.9% and shifts atoms by up to 0.09 Å, which is averaged out in the structure that is given.", "With an open 4f shell on Yb, the crystal may really have a gap: in our tests r²SCAN left none in NaYbS₂, to which HSE06 gave 2.2 eV."]}, "run_times": {"this_property": ["HSE06 single point with band energies, 3 runs (18 atoms, 18 k-points, spin-polarised): from 24 min (bands at 5 k-points) to 56 min (bands at 11 k-points) on 32 vCPUs (Intel Xeon), summing to 1.9 h."]}}